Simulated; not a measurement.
{"formula": "Ba2Ca2Zn", "space_group": "I4/mmm", "property": "magnetic ground state among collinear orders", "method": {"name": "r²SCAN", "program": "dft", "known_error": "On metals with no moment on V to Ni or in an f shell in our tests, it told rightly whether a magnet has a net moment or is an antiferromagnet in 4 of 7, gave moments to 7 of 18 that have no magnetic order, and made weak magnets' moments several times too large. Its competing phases and elements may have used any of our builds. Put on one zero, their energies agreed within 0.13 meV per atom in nine of ten, but about one magnetic run in fifty ended in another state."}, "notes": ["The moments are spins alone, and a site's is that within a sphere whose radius is about 0.4 of its atom's shortest bond."], "caution": "Some of these results are doubtful; see the notes after them.", "structure": {"cell": {"a": 4.102, "c": 26.037}, "sites": [["Ba", "4e", 0, 0, 0.4263], ["Ca", "4e", 0, 0, 0.1991], ["Zn", "2a", 0, 0, 0]], "relaxed_in": "r²SCAN", "starting_structure": "a calculated one from the Alexandria database"}, "values": {"magnetic_order": "ferromagnetic", "kind_of_order_is_decided_in_this_method": false, "net_moment_μB_per_formula_unit": 0.37, "magnetisation_T": 0.02, "site_moments_μB": {"Zn": 0.09}, "spin_polarisation_at_fermi_level_percent": -13, "list_of_orders": [{"order": "parallel spins", "energy_meV_per_magnetic_atom": 0}, {"order": "no moments", "energy_meV_per_magnetic_atom": 9.7}]}, "ground_state": {"method": "r²SCAN", "program": "dft", "energy_above_hull_meV_per_atom": 28}, "notes_on_the_results": {"notes": ["By their coarse meshes of k-points, the list's energies can be several meV off.", "The polarisation is averaged over about 0.1 eV, and is negative since it favours the minority spin.", "The magnetic order is undecided, since no order with opposed spins was tried. The values are for parallel spins. DFT often gives a metal weak moments that the real one lacks, so this one's may not be real.", "This is the lowest state found from two collinear starts. The list's distances and energies, per Zn, are from rougher runs with fewer k-points, on the structure relaxed from parallel spins. With the two compared states relaxed and with the full k-points, the best other state lies 9.1 meV per Zn higher. Most of the moment lies outside the spheres of the atoms that count as magnetic, so these energies aren't couplings between those atoms' spins."]}}